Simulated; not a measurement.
{"formula": "Ca2Pt3InSi4", "space_group": "P-4m2", "property": "relaxed structure and formation energy", "method": {"name": "r²SCAN", "program": "dft", "known_error": "On alloys and other crystals with few anions or none in our tests, it missed measured formation enthalpies by 0.05 eV per atom and volumes by 1.5% on average. Its competing phases and elements may have used any of our builds. Put on one zero, their energies agreed within 0.13 meV per atom in nine of ten, but about one magnetic run in fifty ended in another state."}, "notes": ["A learned potential took the relaxation's first steps, and DFT finished it. No distortion of lower symmetry was looked for, except any that an order of spins or orbitals brings, so the crystal may be unstable against one.", "The values with spin–orbit coupling rest on a further run, with no atom moved. All the others leave it out.", "The hull is built from a list of measured and predicted phases of these elements, in the same method. Most of those were relaxed by a learned potential and then loosely by DFT, which in a few left the potential's cell as it was.", "In our tests the cohesive energies of 22 transition metals missed by 0.4 eV per atom on average, and a compound carries its elements' errors in proportion.", "The states at the Fermi level are averaged over about 0.1 eV.", "A label such as Pt1 counts that element's sites, in the structure's order.", "The formation energy is relative to fcc Ca, fcc Pt, tetragonal In and diamond Si.", "Our list of phases has no other structure of this formula, so none was compared."], "values": {"formation_energy_eV_per_atom": -0.827, "energy_above_hull_meV_per_atom": 44, "cohesive_energy_eV_per_atom": 5.05, "band_gap_eV": 0.0, "states_at_fermi_level_per_eV_per_atom": 0.35, "unenhanced_sommerfeld_coefficient_mJ_per_K2_per_mol_of_atoms": 0.83, "density_g_per_cm3": 8.12, "volume_Å3_per_atom": 18.26, "magnetic_order": "none", "formation_energy_with_spin_orbit_eV_per_atom": -0.818, "band_gap_with_spin_orbit_eV": 0.0, "states_at_fermi_level_with_spin_orbit_per_eV_per_atom": 0.35, "dimensions_of_bonding": 3, "is_polar": false, "nearest_neighbours_Å": {"Pt–Si": 2.37, "In–Si": 2.63, "Ca–Si": 3.17}, "neighbours": {"Ca": "8 Si (4 at 3.17 and 4 at 3.26 Å), 6 Pt (4 at 3.23 and 2 at 3.41 Å) and 2 In at 3.41 Å", "Pt1": "4 Si at 2.63 Å, 4 In at 2.97 Å and 4 Ca at 3.41 Å", "Pt2": "5 Si (1 at 2.37 and 4 at 2.43 Å) and 4 Ca at 3.23 Å", "In": "4 Si at 2.63 Å, 4 Pt at 2.97 Å and 4 Ca at 3.41 Å", "Si1 and Si2": "4 Pt at 2.43 Å, 4 Si at 2.97 Å and 4 Ca at 3.26 Å", "Si3": "3 Pt (1 at 2.37 and 2 at 2.63 Å), 2 In at 2.63 Å and 4 Ca at 3.17 Å"}, "shortest_distances_of_other_pairs_Å": {"Pt–Pt": 3.85}, "lowest_mixture_of_other_formulas": [{"formula": "Ca2Pt3Si5", "space_group": "Ibam", "share_of_atoms": 0.6, "formation_energy_eV_per_atom": -0.881, "structure_is_from": "the Materials Project"}, {"formula": "CaPt2Si2", "space_group": "P4/nmm", "share_of_atoms": 0.25, "formation_energy_eV_per_atom": -1.013, "structure_is_by_analogy": true}, {"formula": "CaIn2", "space_group": "P6_3/mmc", "share_of_atoms": 0.09, "formation_energy_eV_per_atom": -0.594, "structure_is_from": "the Materials Project"}, {"formula": "PtIn2", "space_group": "Fm-3m", "share_of_atoms": 0.06, "formation_energy_eV_per_atom": -0.608, "structure_is_from": "the Materials Project"}], "energy_above_that_mixture_meV_per_atom": 44}, "structure": {"cell": {"a": 4.196, "c": 10.372}, "sites": [["Ca", "2g", 0, 0.5, 0.2596], ["Pt", "1a", 0, 0, 0], ["Pt", "2g", 0, 0.5, 0.6183], ["In", "1b", 0.5, 0.5, 0], ["Si", "1c", 0.5, 0.5, 0.5], ["Si", "1d", 0, 0, 0.5], ["Si", "2g", 0, 0.5, 0.847]], "relaxed_in": "r²SCAN", "before_relaxation": {"source": "a calculated one from the Alexandria database", "space_group": "P-4m2", "cell": {"a": 4.216, "c": 10.463}, "sites": [["Ca", "2g", 0, 0.5, 0.2586], ["Pt", "1a", 0, 0, 0], ["Pt", "2g", 0, 0.5, 0.6181], ["In", "1b", 0.5, 0.5, 0], ["Si", "1c", 0.5, 0.5, 0.5], ["Si", "1d", 0, 0, 0.5], ["Si", "2g", 0, 0.5, 0.8463]]}}, "notes_on_the_results": {"notes": ["No lower state came from starting with parallel spins."]}, "run_times": {"relaxation_and_ground_state": ["The learned potential PET-MAD, first guess at the structure, which DFT may not use (10 atoms): 8 s on 4 vCPUs (AMD EPYC).", "r²SCAN single point, 5 runs (10 atoms): from 13 s (196 k-points, light settings) to 24 s (196 k-points, spin-polarised, light settings) on 4 vCPUs (Intel Xeon), summing to 1.7 min.", "r²SCAN relaxation (10 atoms, 196 k-points, 4 steps): 32 s on 4 vCPUs (Intel Xeon).", "r²SCAN relaxation (10 atoms, 486 k-points, 4 steps): 12 s on 16 vCPUs (Intel Xeon).", "r²SCAN single point with band energies (10 atoms, 256 k-points, bands at 126 k-points): 12 s on 16 vCPUs (Intel Xeon).", "r²SCAN single point with density of states (10 atoms, 147 k-points, 1,176-point k-mesh for the density of states): 35 s on 4 vCPUs (Intel Xeon).", "r²SCAN+SOC single point with density of states (10 atoms, 147 k-points, 1,176-point k-mesh for the density of states): 54 s on 16 vCPUs (Intel Xeon).", "Together these used 33 vCPU-minutes."]}}